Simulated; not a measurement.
{"formula": "LiAgNiF4", "space_group": "Imma", "property": "effective masses", "method": {"name": "r²SCAN+U without spin–orbit coupling or phonons, as the bare bands' conductivity masses, averaged over each edge's carriers at 300 K", "program": "The DFT code and BoltzTraP2 26.3.1"}, "notes": ["A carrier's mass is the harmonic mean over directions.", "The distance to the next band is the least at one k-point, among the states within 0.1 eV of the edge.", "Spin–orbit coupling splits a degenerate valence top, and can make the holes' density-of-states mass lighter.", "The moments are held in their order, which a real crystal may have lost at 300 K. Another order, even of nearly the same energy, can halve or double a heavy mass.", "These masses can depend strongly on the U, and with the same U two codes differed by a quarter in one of our tests. Real carriers in such a crystal may hop as small polarons, which are left out.", "The remaining notes are on the crystal's structure and ground state.", "In our tests on five chlorides and bromides, the gap in r²SCAN with a U was up to 1.5 eV too narrow. We have tested no fluoride, whose gap may be several eV too narrow.", "r²SCAN+U can choose the wrong magnetic order, or give one to a crystal that really has none."], "caution": "Some of these results are doubtful; see the notes after them.", "values": {"electron_mass_mₑ": 0.63, "electron_masses_by_direction_mₑ": {"along c": 0.6, "along b": 0.6, "along a": 0.68}, "electron_density_of_states_mass_mₑ": 0.62, "effective_density_of_conduction_states_at_300_K_per_cm3": 1.2e+19, "distance_to_the_next_conduction_band_of_its_spin_eV": 1.13, "hole_mass_mₑ": 21, "hole_masses_by_direction_mₑ": {"along a": 17, "along b": 21, "along c": 28}, "hole_density_of_states_mass_mₑ": 21, "effective_density_of_valence_states_at_300_K_per_cm3": 2.4e+21, "distance_to_the_next_valence_band_of_its_spin_eV": 0.0}, "structure": {"cell": {"a": 5.721, "b": 6.335, "c": 9.664}, "sites": [["Li", "4c", 0.25, 0.25, 0.25], ["Ag", "4e", 0, 0.25, 0.6708], ["Ni", "4a", 0, 0, 0], ["F", "8h", 0, 0.0472, 0.2047], ["F", "8i", 0.2245, 0.25, 0.0048]], "relaxed_in": "r²SCAN+U (U = 2.4 eV on Ni)", "starting_structure": "a calculated one from the Alexandria database"}, "ground_state": {"method": "r²SCAN+U", "program": "dft", "energy_above_hull_meV_per_atom": 66, "magnetic_order": "antiferromagnetic"}, "notes_on_the_results": {"notes": ["Two bands of one spin meet at the valence top, to within 5 meV.", "The magnetic cell is twice as large as the crystal's primitive cell. That folds the bands, so the next band can be the same one, brought from another wavevector."], "on_the_method": {"known_error": "We have no test on magnets or on bands as narrow as its holes', whose masses depend strongly on the functional and the U, and whose real carriers often hop as small polarons."}}, "run_times": {"this_property": ["r²SCAN+U single point with band energies, 6 runs (28 atoms, 120 k-points, spin-polarised): from 45 s (bands at 1 k-point) to 3.2 min (bands at 320 k-points) on 16 vCPUs (Intel Xeon), summing to 11 min.", "BoltzTraP2, band interpolation and Boltzmann transport (28 atoms, 20 bands, 293 irreducible k-points): 9 s on 4 vCPUs (Intel Xeon).", "Together these used 3.1 vCPU-hours."]}}